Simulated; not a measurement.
{"subject": "Diffusion of one Hf adatom on Si(100)-(2×1), with one Cl on each dimer atom", "series": ["Adatoms on Si(100)-(2×1), with one Cl on each dimer atom, in which the adatom changes"], "substrate": "The cell has Cl₈H₁₆Si₅₆ and one adatom, in 10.87 × 10.87 Å at 90°, and is 26.4 Å high. The slab was cut from the bulk crystal, with 7 atomic layers and an H-capped back. The lowest 2 layers and their H are held. Its lattice constants are r²SCAN+rVV10's. The clean slab was relaxed in each semilocal method, also from one random shake, which found nothing lower by over 0.02 eV.", "method": {"r²SCAN+rVV10": "Plane-wave PAW in the DFT code, with a cutoff of 510 eV (the middle of a smooth one), 2 × 2 k-points shifted off Γ, Gaussian smearing of 0.01 eV extrapolated to zero, and a dipole correction. Spin is collinear, with a free moment. Each site and saddle is converged to 0.03 eV/Å on DFT's own forces, and each saddle's DFT curvature along its path is negative or nearly zero, unless a doubt says otherwise. Forces had an SCF tolerance of 1e-6 eV an atom, which is looser than the default. Each energy had the default, and the program's search for lower electronic states.", "rev-vdW-DF2": "Converged in the same way in the same cell, with a cutoff of 510 eV. r²SCAN+rVV10's points didn't give its barriers, so it had a search of its own, from those paths.", "PBEsol": "Converged in the same way in the same cell, with a cutoff of 510 eV. r²SCAN+rVV10's points didn't give its barriers, so it had a search of its own, from those paths.", "HSE06+D3(BJ)": "Single points on r²SCAN+rVV10's structures, at 510 eV, with the search for lower electronic states. D3 has its published weights, under which its coefficients can jump along a path, so the barriers are HSE06's without it. Only each route's highest saddle was repeated.", "search": "The learned potential PET-MAD-S v1.6.0, corrected to this case's 100 r²SCAN+rVV10 points, proposed the structures. From 14 unlike places it found 2 sites and traced 3 paths between sites. Exchange with the surface's atoms isn't covered. Every energy here is DFT's, but which sites a saddle joins, and the stability of each point in other directions, rest on that corrected potential. Two uncorrected potentials also relaxed starts on and between the surface's caps, and gave no new low site. Further rounds let routes stop at minima beneath the surface that lie above the lowest site, but DFT converged no lower route, so the sites and routes are the earlier rounds'.", "left_out": "The energies have no zero-point or thermal part, and no spin–orbit coupling. The cell is neutral, and the surface has no defects but those named."}, "known_errors": ["Against 87 measured barriers on flat faces, mostly of metals, r²SCAN+rVV10's median error is 26% (0.08 eV), more often too high than too low, which misses our mark of 20%. Between cases that share an adatom or a substrate and differ by over 0.1 eV, it has the right order in 169 of 186 pairs, with a mean error of 47% of the mean difference. The measurements have errors too, and those of different laboratories sometimes differ severalfold. Only 9 of them aren't on metals (Ge(001), Si(001), TiO2(110), graphene), and there the median error is 31% (0.09 eV), or 26% in PBEsol.", "Against 26 measured adsorption energies of metal atoms, nearly all on metals, r²SCAN+rVV10's median error is 26% (0.53 eV; always guessing the measured median gives 15%), and it binds too strongly in 21. That misses our mark of 10%.", "A harder search from other starts, begun on another potential, was made for 19 random cases of this sort (4 slower ones, on the less symmetric faces above all, had not ended, and may do worse). It changed 1 of 18 barriers by over 0.03 eV (+0.12 eV), and 3 more had a value in only one of the searches. Rearranged structures are only met by chance, and it met one over 0.1 eV below the usual search's lowest in 4 of those cases. In one its lowest site was 0.1 eV (3%) lower.", "Thicker or wider slabs of this sort weren't tried with an adatom."], "meanings": "An adsorption energy is from the clean slab and the free atom, and is negative where the atom binds. A barrier for hopping is the highest saddle on the lowest route that was found from the adatom's lowest site to a copy of it, less that site's energy. A structure counts as rearranged, and not as a site, if an atom of the slab has left its place, or if the adatom lies over 2 Å below where it would touch the slab from above (by covalent radii). The capping Cl isn't counted in that height, so a site may lie between the caps or under them. At a site no such Cl has come off the slab.", "doubts": ["Some of these results are doubtful; see the notes after them."], "energies_eV": {"barrier for hopping, in the easiest direction": {"r²SCAN+rVV10": 0.22, "rev-vdW-DF2": 0.382, "PBEsol": 0.579, "HSE06": 0.12}, "adsorption energy": {"r²SCAN+rVV10": -3.909, "rev-vdW-DF2": -3.836, "PBEsol": -5.073, "HSE06+D3(BJ)": -3.731}, "adsorption energy in the rearranged structure": {"r²SCAN+rVV10": -7.163}}, "not_found": ["r²SCAN+rVV10 has no barrier for hopping in any other direction, as the paths that were tried lead down into a rearranged structure.", "rev-vdW-DF2 has no barrier for hopping in any other direction, as the paths that were tried lead down into a rearranged structure.", "PBEsol has no barrier for hopping in any other direction, as the paths that were tried lead down into a rearranged structure."], "agreement_between_methods": ["The barrier for hopping spans 0.459 eV among these 4 methods, or 141% of their mean size.", "The adsorption energy spans 1.342 eV among these 4 methods, or 32% of their mean size.", "They agree on the sign of each energy that more than one of them gives."], "routes_in_r²SCAN+rVV10": {"barrier for hopping, in the easiest direction": "The route runs along the dimer rows. On the corrected potential the route has 2 moves, of 2.3 and 2.3 Å, and advances by (2.7, 2.7) Å."}, "sites_and_saddles_in_r²SCAN+rVV10": {"lowest site": {"nearest_neighbours_A": "2 Cl at 2.60, 2 Si at 2.75, 4 Si at 2.94, 2 Si at 3.02", "height_over_the_clean_slab's_outermost_atom_A": -2.12, "most_displaced_atom_of_the_slab": "Cl, by 0.28 Å", "adatom's_Bader_charge_e": 1.46, "adatom's_Hirshfeld_moment_muB": 0.66, "cell's_moment_muB": 2.0, "highest_filled_and_lowest_empty_level_at_the_sampled_k_points_from_the_vacuum_eV": {"r²SCAN+rVV10": [-4.41, -4.29], "HSE06+D3(BJ)": [-4.4, -4.21]}, "atoms_around_the_adatom_A": "Hf 0.00 0.00 0.00; Cl -1.20 1.20 1.97; Cl 1.20 -1.20 1.97; Si 1.94 -1.94 0.05; Si -1.94 1.94 0.05; Si 2.76 0.01 -1.01; Si 0.01 2.76 -1.01; Si -0.01 -2.76 -1.01; Si -2.77 -0.01 -1.01; Si 1.32 1.32 -2.37; Si -1.32 -1.32 -2.37; Si 0.00 0.00 -3.78"}, "saddle of the hop in the easiest direction": {"energy_over_the_lowest_site_eV": 0.22, "nearest_neighbours_A": "1 Si at 2.61, 1 Si at 2.62, 1 Cl at 2.66, 1 Si at 2.67, 1 Si at 2.70, 1 Cl at 2.71, 1 Si at 2.89, 1 Cl at 3.00", "height_over_the_clean_slab's_outermost_atom_A": -1.83, "most_displaced_atom_of_the_slab": "Cl, by 0.81 Å", "adatom's_Hirshfeld_moment_muB": 0.01, "highest_filled_and_lowest_empty_level_at_the_sampled_k_points_from_the_vacuum_eV": {"r²SCAN+rVV10": [-4.57, -4.33], "HSE06+D3(BJ)": [-4.66, -4.2]}, "adatom's_rough_share_of_the_motion_along_the_path": 0.31, "atoms_around_the_adatom_A": "Hf 0.00 0.00 0.00; Si 2.07 -0.67 -1.45; Si -0.71 2.25 -1.14; Cl 0.42 -1.96 1.74; Si 0.35 0.52 -2.60; Si 0.91 -2.52 -0.32; Cl -1.94 0.63 1.79; Si -2.64 1.15 -0.20; Cl 2.50 0.82 1.44; Si 3.78 0.22 -0.19; Si -0.88 -3.48 -1.43; Si -3.65 -0.66 -1.31; Si -2.28 -2.06 -2.65; Si -0.05 4.16 0.04; Cl 0.35 3.65 2.01"}, "other site 1": {"energy_over_the_lowest_site_eV": 0.002, "nearest_neighbours_A": "2 Cl at 2.60, 2 Cl at 2.63, 1 Si at 2.80, 1 Si at 3.06", "height_over_the_clean_slab's_outermost_atom_A": -0.94, "most_displaced_atom_of_the_slab": "Cl, by 0.49 Å", "adatom's_Hirshfeld_moment_muB": 1.32, "cell's_moment_muB": 3.0, "atoms_around_the_adatom_A": "Hf 0.00 0.00 0.00; Cl 2.43 0.18 0.92; Cl -0.18 -2.43 0.92; Cl -2.52 0.01 0.76; Cl -0.01 2.52 0.76; Si 1.16 -1.16 -2.27; Si -1.52 1.52 -2.18; Si 3.03 -0.31 -1.16; Si 0.30 -3.03 -1.16; Si -0.21 0.20 -3.60; Si -0.71 3.43 -1.14; Si -3.43 0.70 -1.14"}, "rearranged structure": {"energy_over_the_lowest_site_eV": -3.253, "nearest_neighbours_A": "1 Cl at 2.27, 1 Cl at 2.28, 2 Si at 2.64", "height_over_the_clean_slab's_outermost_atom_A": -0.07, "most_displaced_atom_of_the_slab": "Cl, by 3.11 Å, with its neighbours 1 Hf at 2.28 Å", "adatom's_Bader_charge_e": 1.99, "adatom's_Hirshfeld_moment_muB": 0.0, "highest_filled_and_lowest_empty_level_at_the_sampled_k_points_from_the_vacuum_eV": {"r²SCAN+rVV10": [-6.09, -4.64]}, "atoms_around_the_adatom_A": "Hf 0.00 0.00 0.00; Cl -1.38 1.39 1.16; Cl 1.16 -1.16 1.58; Si 1.68 1.07 -1.74; Si -1.07 -1.68 -1.74; Si -0.08 0.08 -3.08; Si 0.67 -3.39 -1.91; Si 3.39 -0.67 -1.91"}}, "in_the_other_searches": {"rev-vdW-DF2": {"lowest site": {"nearest_neighbours_A": "2 Cl at 2.60, 2 Si at 2.69, 4 Si at 2.97, 1 Si at 3.04, 1 Si at 3.05", "size_of_the_adatom's_moment_muB": 0.0}, "saddle of the easiest hop": {"nearest_neighbours_A": "1 Cl at 2.65, 1 Si at 2.66, 1 Cl at 2.68, 1 Si at 2.68, 1 Cl at 2.75, 1 Si at 2.83, 1 Si at 2.87", "size_of_the_adatom's_moment_muB": 0.8}}, "PBEsol": {"lowest site": {"nearest_neighbours_A": "2 Si at 2.62, 2 Si at 2.78, 2 Cl at 2.83, 4 Si at 2.87, 1 Si at 3.12", "size_of_the_adatom's_moment_muB": 0.0}, "saddle of the easiest hop": {"nearest_neighbours_A": "1 Cl at 2.61, 1 Cl at 2.62, 1 Si at 2.65, 1 Si at 2.67, 1 Cl at 2.73, 1 Si at 2.79, 1 Cl at 2.89, 1 Si at 2.92", "size_of_the_adatom's_moment_muB": 0.41}}}, "clean_surface": {"band_edges_on_a_Γ_centred_2x2_mesh_from_the_vacuum_eV": {"r²SCAN+rVV10": [-6.15, -4.9], "HSE06+D3(BJ)": [-6.49, -4.8]}, "the_same_at_the_k_points_of_the_adatom's_runs,_which_can_miss_the_edges": {"r²SCAN+rVV10": [-6.22, -4.71], "HSE06+D3(BJ)": [-6.55, -4.6]}}, "free_atom": {"moment_muB": {"r²SCAN+rVV10": 2.0, "rev-vdW-DF2": 2.0, "PBEsol": 2.0, "HSE06+D3(BJ)": 2.0}}, "notes_on_the_results": {"doubts": ["In r²SCAN+rVV10 another search's lowest site relaxed into a rearranged structure, 0.39 eV under its own. So its barriers are those of a metastable adatom.", "In rev-vdW-DF2 another search's lowest site relaxed into a rearranged structure, 0.25 eV under its own. So its barriers are those of a metastable adatom.", "The search met a structure in which the atom has gone beneath the surface, or displaced or reacted with its atoms, and which is 3.25 eV lower in r²SCAN+rVV10, 3.03 eV lower in rev-vdW-DF2 and 1.98 eV lower in PBEsol. So any barriers are those of a metastable adatom, and the barrier to that structure, which wasn't calculated, may be lower.", "In r²SCAN+rVV10, rev-vdW-DF2 and PBEsol a path between sites that is lower than the hop leads down into a rearranged structure, on the corrected potential. It wasn't counted as a hop, so the atom may well sink or react before it hops, and no rates are given.", "At the lowest site the atom lies within the top layers, with six or more of their atoms around it, so it is no ordinary adatom.", "At the saddle of the hop in the easiest direction an atom far from the adatom has moved by 0.4 Å, so its energy probably depends on the cell's size.", "In r²SCAN+rVV10 the other site 1 has partly filled or nearly touching levels, so the energy and moment there may depend on the cell and the k-mesh, and no polaron was sought.", "In r²SCAN+rVV10, rev-vdW-DF2 and HSE06+D3(BJ) the spin differs between a site and its saddle. The barrier assumes that it changes freely, and a crossing of the two states elsewhere on the path could lie higher."]}, "run_times": ["r²SCAN+rVV10 relaxation of a clean slab (80 atoms): 61 s on 16 vCPUs (AMD EPYC).", "search for sites and paths on the learned potential PET-MAD-S v1.6.0 (81 atoms): 1,440 s on 8 vCPUs (AMD EPYC).", "r²SCAN+rVV10 single points that steer the search in the DFT code, 10 runs (81 atoms): 79 to 346 s each on 16 vCPUs (AMD EPYC, AMD EPYC 9755, Intel Xeon).", "search for sites and paths on the learned potential PET-MAD-S v1.6.0, corrected to the DFT points so far, 17 runs (81 atoms): 526 to 2,240 s each on 8 vCPUs (AMD EPYC).", "r²SCAN+rVV10 points that settle a minimum, and its search for lower states, in the DFT code, 5 runs (81 atoms): 371 to 687 s each on 16 vCPUs (AMD EPYC, Intel Xeon).", "r²SCAN+rVV10 points that settle a saddle, and its search for lower states, in the DFT code, 7 runs (81 atoms): 383 to 2,932 s each on 16 vCPUs (AMD EPYC, Intel Xeon).", "search for sites between the caps, on the learned potential PET-MAD-S v1.6.0 (81 atoms): 98 s on 16 vCPUs (Intel Xeon).", "search for sites between the caps, on the learned potential PET-OMat-S v1.0.0 (81 atoms): 51 s on 16 vCPUs (Intel Xeon).", "r²SCAN+rVV10 single point of a clean slab, with the search for lower states, in the DFT code (80 atoms): 48 s on 16 vCPUs (AMD EPYC).", "r²SCAN+rVV10 states of a free atom in the DFT code (1 atoms): 101 s on 8 vCPUs (AMD EPYC).", "r²SCAN+rVV10 single point of a clean slab, for its band edges, in the DFT code (80 atoms): 9 s on one H200.", "rev-vdW-DF2 relaxation of a clean slab, 2 runs (80 atoms): 29 to 65 s each on 16 vCPUs (AMD EPYC).", "rev-vdW-DF2 single point of a clean slab, with the search for lower states, in the DFT code (80 atoms): 61 s on 16 vCPUs (AMD EPYC).", "rev-vdW-DF2 states of a free atom in the DFT code (1 atoms): 42 s on 8 vCPUs (AMD EPYC).", "rev-vdW-DF2 points that settle a minimum, and its search for lower states, in the DFT code, 4 runs (81 atoms): 262 to 969 s each on 16 vCPUs (AMD EPYC, Intel Xeon).", "rev-vdW-DF2 points that settle a saddle, and its search for lower states, in the DFT code, 2 runs (81 atoms): 184 to 404 s each on 16 vCPUs (AMD EPYC).", "rev-vdW-DF2 single points that steer the search in the DFT code (81 atoms): 65 s on 16 vCPUs (Intel Xeon).", "PBEsol relaxation of a clean slab, 2 runs (80 atoms): 17 to 48 s each on 16 vCPUs (AMD EPYC).", "PBEsol single point of a clean slab, with the search for lower states, in the DFT code (80 atoms): 51 s on 16 vCPUs (AMD EPYC).", "PBEsol states of a free atom in the DFT code (1 atoms): 37 s on 8 vCPUs (AMD EPYC).", "PBEsol points that settle a minimum, and its search for lower states, in the DFT code, 4 runs (81 atoms): 164 to 561 s each on 16 vCPUs (AMD EPYC, Intel Xeon).", "PBEsol points that settle a saddle, and its search for lower states, in the DFT code, 7 runs (81 atoms): 124 to 1,080 s each on 16 vCPUs (AMD EPYC, Intel Xeon).", "PBEsol single points that steer the search in the DFT code, 7 runs (81 atoms): 69 to 389 s each on 16 vCPUs (AMD EPYC, Intel Xeon).", "HSE06+D3(BJ) single point of a clean slab, with the search for lower states, in the DFT code (80 atoms): 27 s on one H200.", "HSE06+D3(BJ) states of a free atom in the DFT code (1 atoms): 104 s on 8 vCPUs (AMD EPYC).", "HSE06+D3(BJ) single point of a clean slab, for its band edges, in the DFT code (80 atoms): 8 s on one H200.", "HSE06+D3(BJ) single points, with the search for lower states, in the DFT code (81 atoms): 136 s on one H100.", "r²SCAN+rVV10 points that settle a minimum, and its search for lower states, in the DFT code (81 atoms): 64 s on one H100.", "rev-vdW-DF2 points that settle a minimum, and its search for lower states, in the DFT code (81 atoms): 58 s on one H100.", "PBEsol points that settle a minimum, and its search for lower states, in the DFT code (81 atoms): 33 s on one H100."]}